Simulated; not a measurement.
{"formula": "Li2Ce2Ge3", "space_group": "Cmcm", "property": "optical response and colour of a metal", "method": {"name": "r²SCAN", "program": "dft", "known_error": "In our tests on 21 metals, its reflectance near 633 nm missed the measured one by 4 percentage points in the median, but by 19 to 28 in copper, TiN and AuAl₂, and in an earlier test by 38 in VN."}, "notes": ["The spectrum is that of independent particles, without local fields or spin–orbit coupling. The free electrons' damping isn't calculated, but taken as 0.1 eV. The transitions between bands are smeared by 0.1 eV, and their lifetimes, which would smooth peaks and dips, are left out.", "A reflectance is a flat surface's at normal incidence, and the colour is that of its mirror reflection in daylight. They and ε are means over polarisations. The film is free-standing and has that mean ε, and the sunlight is AM1.5G. The sphere is far smaller than the wavelength, and a value for a range is a mean over photon energy.", "The lowest plasmon is taken as the first energy at which ε₁ rises through zero with an ε₂ under 2, or under 5 if that zero is sharp. The strongest peak of energy loss can lie far higher. Over 8 eV ε₁ often grazes zero, so the plasmon can be many eV wide, and another zero could have counted. Its energy hasn't been tested against measurement.", "The remaining notes are on the crystal's structure and ground state.", "r²SCAN leaves the 4f electron of trivalent Ce at the Fermi level, which can make an insulator a metal. A partly filled 4f shell has several states in r²SCAN, and a calculation can end in one that is up to 0.1 eV per atom above the lowest.", "r²SCAN can give a metal moments that are too large, or that the real one lacks, and can choose the wrong order."], "caution": "Some of these results are doubtful; see the notes after them.", "values": {"unscreened_plasma_energy_of_free_electrons_eV": 1.34, "least_unscreened_plasma_energy_over_polarisations_eV": 0.91, "polarisation_of_plasmon_and_onset": "along a", "lowest_plasmon_eV": 14.38, "interband_onset_eV": null, "reflectance_percent": {"450 nm": 45, "550 nm": 47, "633 nm": 46, "650 nm": 46}, "permittivity_at_633_nm": {"ε1": 9.7, "ε2": 18}, "interband_ε2": {"0.5 eV": 32, "0.75 eV": 19, "1 eV": 16, "1.25 eV": 16, "1.5 eV": 15, "2 eV": 18, "3 eV": 15, "5 eV": 9.2}, "colour_CIELAB": {"L*": 74, "a*": -1, "b*": 1, "C*": 1}, "sunlight_absorbed_by_an_opaque_piece_percent": 54, "daylight_through_a_10_nm_film_percent": 26, "width_of_hyperbolic_range_eV": 0.0, "absorption_of_a_small_sphere_in_water_um2_per_um3": {"400 to 700 nm": 12, "700 to 1350 nm": 4.9}, "mean_interband_ε2_from_800_to_2500_nm": 18}, "structure": {"cell": {"a": 4.498, "b": 18.804, "c": 6.949}, "sites": [["Li", "8f", 0, 0.1903, 0.0614], ["Ce", "4c", 0, 0.3413, 0.25], ["Ce", "4c", 0, 0.5521, 0.25], ["Ge", "4c", 0, 0.7202, 0.25], ["Ge", "8f", 0, 0.0612, 0.5689]], "relaxed_in": "r²SCAN", "starting_structure": "a measured one from the Crystallography Open Database"}, "ground_state": {"method": "r²SCAN", "program": "dft", "energy_above_hull_meV_per_atom": 0, "magnetic_order": "antiferromagnetic", "kind_of_order_is_decided_in_this_method": false}, "notes_on_the_results": {"notes": ["The free electrons' plasma energy is 1.34 eV (1.5 along a, 0.9 along b and 1.5 along c). The plasmon is given for light polarised along a, where the crystal conducts best. That polarisation's ε₁ first rises through zero at 0.79 eV, but with an ε₂ of 16 that is too damped to count as a plasmon. The lowest zero that is sharp, or has little loss, is the plasmon at 14.38 eV.", "For light polarised along a, the ε₂ of the transitions between bands is already over 1 at 0.3 eV, the lowest energy that is looked at, so no onset is given. A clear window, in which it stays under 1 just above the plasmon, is looked for only where the plasmon lies under 5 eV.", "At 633 nm, by axis, ε is 8.3 + 11i along a, 8.1 + 22i along b and 13 + 20i along c. Depending on the polarisation, it reflects 38% along a, 51% along b and 49% along c, a contrast of 12 points by the unrounded values.", "The absorption of a small sphere of it in water has no strong, clear peak between 0.5 and 5 eV, but rises to 57 μm² per μm³ by 5 eV. The sphere's plasmon needs ε₁ near −3.5 and a small ε₂.", "From 3.41 eV to 4.69 eV, ε₁ is negative for one polarisation and positive for another, and that is the widest of several such stretches. But to count as hyperbolic it has to be larger in size than ε₂ in both, and no such range is 0.05 eV wide. Within that stretch it comes nearest at 3.62 eV, where ε is 1.2 + 11i along a, 2.2 + 12i along b and −2.7 + 15i along c.", "These are the figures of the magnetic order that is given, and can change much with that order. The plasma energy and colour can be far off if the moments are false. Correlation, which makes the electrons of a narrow f band heavier, is left out, so the real plasma energies are probably lower. Its magnetic order, with its orbitals, has less symmetry than the structure, and so adds to any difference between polarisations. Domains, or warmth, would average that part out. r²SCAN misplaces the f levels of Ce, so the transitions from or to them are unreliable.", "The remaining notes are on the crystal's structure and ground state.", "The magnetic order is undecided, since the states that were compared may fill their orbitals differently.", "In its magnetic order, a distortion shifts atoms by up to 0.02 Å, which is averaged out in the structure that is given."]}, "run_times": {"this_property": ["r²SCAN single point with independent-particle optics, with its SCF unconverged, 2 runs (28 atoms, 180 k-points, 263 empty bands, spin-polarised): 87 min to 1.9 h each on 16 vCPUs (AMD EPYC).", "r²SCAN single point with independent-particle optics (28 atoms, 180 k-points, 263 empty bands, k·p interpolation between the k-points, spin-polarised): 6.9 h on 32 vCPUs (Intel Xeon).", "Together these used 275 vCPU-hours."]}}